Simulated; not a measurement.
{"formula": "CeEu4S5", "space_group": "I4/mmm", "property": "band gap", "method": {"name": "HSE06, without phonons or spin–orbit coupling", "program": "dft", "known_error": "In our tests HSE06 left no gap in two magnets that are measured to have one of about 1 eV or more."}, "notes": ["The calculation keeps the crystal's symmetry, so it could miss a gap that needs orbitals or charges to order, or atoms to pair.", "The remaining notes are on the crystal's structure and ground state.", "r²SCAN leaves the 4f electron of trivalent Ce at the Fermi level, which can make an insulator a metal. A partly filled 4f shell has several states in r²SCAN, and a calculation can end in one that is up to 0.1 eV per atom above the lowest. r²SCAN can make the volume of a compound of divalent Eu 5% too small.", "r²SCAN can give a metal moments that are too large, or that the real one lacks, and can choose the wrong order."], "caution": "The crystal's structure or ground state is in some doubt; see the notes after the results.", "structure": {"cell": {"a": 4.134, "c": 29.274}, "sites": [["Ce", "2a", 0, 0, 0], ["Eu", "4e", 0, 0, 0.2], ["Eu", "4e", 0, 0, 0.3998], ["S", "2b", 0, 0, 0.5], ["S", "4e", 0, 0, 0.0995], ["S", "4e", 0, 0, 0.3001]], "relaxed_in": "r²SCAN", "starting_structure": "a calculated one, made by putting other elements into a structure from the Materials Project or the Crystallography Open Database and relaxing it with the learned potential PET-OMat"}, "values": {"band_gap_eV": 0.0}, "ground_state": {"method": "r²SCAN", "program": "dft", "energy_above_hull_meV_per_atom": 4, "band_gap_eV": 0.0, "magnetic_order": "ferrimagnetic", "kind_of_order_is_decided_in_this_method": false}, "notes_on_the_results": {"notes": ["Neither spin has a gap at the Fermi level in HSE06.", "The remaining notes are on the crystal's structure and ground state.", "The magnetic order is undecided, since the lowest states are too close to rank with confidence.", "r²SCAN puts europium's filled 4f states too high, which often closes a gap, and then makes its magnetic order unreliable. In that functional the crystal's electrons nearly fill whole bands, so the real one may well be a semiconductor."]}, "run_times": {"this_property": ["HSE06 single point with band energies (10 atoms, 81 k-points, bands at 9 k-points, spin-polarised): 12 min on 16 vCPUs (Intel Xeon).", "HSE06 single point with band energies (10 atoms, 81 k-points, bands at 9 k-points, spin-polarised): 9.8 min on 32 vCPUs (Intel Xeon).", "PBEsol+U single point, 2 runs (10 atoms, 25 k-points, spin-polarised): 61 to 85 s each on 4 vCPUs (Intel Xeon).", "PBEsol+U search for the lowest filling of the orbitals (10 atoms, 25 k-points, spin-polarised, light settings): 3.6 min on 4 vCPUs (Intel Xeon).", "Together these used 8.7 vCPU-hours."]}}